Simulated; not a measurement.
{"formula": "Tl2MnZr2Se6", "space_group": "C2/m", "property": "effective masses", "method": {"name": "r²SCAN+rVV10 without spin–orbit coupling or phonons, as the bare bands' conductivity masses, averaged over each edge's carriers at 300 K", "program": "The DFT code and BoltzTraP2 26.3.1", "known_error": "We have no test on magnets, whose masses depend strongly on the functional."}, "notes": ["A carrier's mass is the harmonic mean over directions.", "The distance to the next band is the least at one k-point, among the states within 0.1 eV of the edge.", "The masses are averaged over magnetic domains.", "Spin–orbit coupling on its heavy atoms can change the masses markedly.", "The moments are held in their order, which a real crystal may have lost at 300 K. Another order, even of nearly the same energy, can halve or double a heavy mass.", "The remaining notes are on the crystal's structure and ground state.", "Without a U, the gap in r²SCAN+rVV10 of a compound with moments on an open d shell can be several times too narrow.", "r²SCAN+rVV10 can choose the wrong magnetic order, or give one to a crystal that really has none."], "structure": {"cell": {"a": 6.684, "b": 11.551, "c": 8.052, "beta": 105.96}, "sites": [["Tl", "4g", 0, 0.1663, 0], ["Mn", "2c", 0, 0, 0.5], ["Zr", "4h", 0, 0.3324, 0.5], ["Se", "4i", 0.2718, 0, 0.3027], ["Se", "8j", 0.235, 0.1669, 0.6984]], "relaxed_in": "r²SCAN+rVV10", "starting_structure": "a calculated one from the Alexandria database"}, "values": {"electron_mass_mₑ": 0.94, "electron_masses_by_direction_mₑ": {"along a": 0.45, "along b": 1.8, "normal to the ab plane": 2.5}, "electron_density_of_states_mass_mₑ": 2.9, "effective_density_of_conduction_states_at_300_K_per_cm3": 1.2e+20, "distance_to_the_next_conduction_band_of_its_spin_eV": 0.03, "hole_mass_mₑ": 0.6, "hole_masses_by_direction_mₑ": {"at 8° from [101]": 0.26, "at 19° from [10−1]": 1.7, "along b": 2.2}, "hole_density_of_states_mass_mₑ": 1.4, "effective_density_of_valence_states_at_300_K_per_cm3": 4e+19, "distance_to_the_next_valence_band_of_its_spin_eV": 0.05}, "ground_state": {"method": "r²SCAN+rVV10", "program": "dft", "energy_above_hull_meV_per_atom": 12, "magnetic_order": "antiferromagnetic"}, "notes_on_the_results": {"notes": ["The magnetic cell is twice as large as the crystal's primitive cell. That folds the bands, so the next band can be the same one, brought from another wavevector."]}, "run_times": {"this_property": ["r²SCAN+rVV10 single point with band energies, 7 runs (22 atoms, 90 k-points, spin-polarised): from 55 s (bands at 46 k-points) to 4.5 min (bands at 320 k-points) on 16 vCPUs, summing to 20 min.", "BoltzTraP2, band interpolation and Boltzmann transport (22 atoms, 18 bands, 594 irreducible k-points): 42 s on 4 vCPUs (AMD EPYC).", "Together these used 5.3 vCPU-hours."]}}